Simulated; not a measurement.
{"formula": "PdPtAuIn", "space_group": "Pmmm", "property": "electron–phonon coupling and superconductivity", "method": {"name": "Harmonic phonons and their coupling to the electrons by linear response in r²SCAN, without spin–orbit coupling, and then the isotropic Eliashberg equations, with an assumed μ* of 0.13, the conventional value (arXiv:cond-mat/9604124), which we take at the phonons' root mean square energy", "program": "dft", "known_error": "In our tests on 39 superconductors it gave 0.3 to 5.5 times the measured transition temperature, and typically 1.3 times, on 20 its λ was typically 1.5 times the value inferred from experiment, and a few metals that hardly superconduct, or don't, got transitions of up to 12 K."}, "notes": ["The mesh of phonons stands for a supercell 12 Å wide. The electrons' smearing of 0.4 eV, with which the phonons were calculated, can hide a weak charge-density wave. For the sums over the Fermi surface, the phonons and their coupling were interpolated onto a much denser mesh.", "Spin–orbit coupling is left out, which may matter with Pt and Au.", "A transition temperature of zero means that none was found down to 0.1 K."], "caution": "Some of these results are doubtful; see the notes after them.", "structure": {"cell": {"a": 3.884, "b": 4.135, "c": 4.154}, "sites": [["Pd", "1a", 0, 0, 0], ["Pt", "1g", 0, 0.5, 0.5], ["Au", "1f", 0.5, 0.5, 0], ["In", "1d", 0.5, 0, 0.5]], "relaxed_in": "r²SCAN", "starting_structure": "a calculated one from the Alexandria database"}, "values": {"electron_phonon_coupling_lambda": 0.13, "lambda_by_the_element_that_moves": {"Pd": 0.03, "Pt": 0.04, "Au": 0.03, "In": 0.03}, "three_lowest_branches_share_of_lambda_percent": 38, "most_strongly_coupled_share_of_the_zone_that_gives_half_of_lambda_percent": 26, "superconducting_temperature_K": 0.0, "superconducting_temperature_at_other_mu_star_K": {"0.10": 0, "0.16": 0}, "superconducting_temperature_anisotropic_K": 0.0, "sommerfeld_coefficient_with_phonon_enhancement_mJ_per_K2_per_mol_of_formula_units": 1.6, "states_of_both_spins_at_fermi_level_per_eV_per_atom": 0.15, "plasma_energy_eV": 3.8, "root_mean_square_fermi_speed_1e6_m_per_s": 0.79, "coupling_weighted_logarithmic_mean_phonon_energy_meV": 10, "coupling_weighted_root_mean_square_phonon_energy_meV": 12, "lambda_times_mean_square_phonon_energy_meV2": 20, "phonon_energy_below_which_half_of_lambda_lies_meV": 11, "highest_phonon_energy_meV": 22}, "ground_state": {"method": "r²SCAN", "program": "dft", "energy_above_hull_meV_per_atom": 0, "magnetic_order": "none"}, "notes_on_the_results": {"notes": ["With an eighth of the points on the mesh for the Fermi surface, λ comes out 1% lower. The full mesh's density of states is within 3% of the converged one. The phonons' own mesh wasn't refined. The phonons were calculated directly at none of the wavevectors that would double the primitive cell, so an instability there could be missed."]}, "run_times": {"this_property": ["r²SCAN single point (4 atoms, 128 k-points): 5 s on 4 vCPUs (Intel Xeon).", "r²SCAN relaxation (4 atoms, 588 k-points, 5 steps): 16 s on 4 vCPUs (Intel Xeon).", "r²SCAN relaxation (4 atoms, 3,168 k-points, 4 steps): 15 s on 16 vCPUs (Intel Xeon).", "r²SCAN DFPT electron–phonon coupling with its ground state, Boltzmann resistivity and Eliashberg equations (4 atoms, 9×9×9 k-mesh, 3×3×3 q-mesh, 22×22×22 fine k- and q-mesh): 6.8 min on 60 vCPUs (Intel Xeon).", "Together these used 6.9 vCPU-hours."]}}